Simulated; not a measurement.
{"formula": "Sc2VO5", "space_group": "P1", "property": "a calculation that gave no result", "of": {"calculation": "a slab", "settings": {"faces": 3, "most_electrons": 3000, "hybrid_electrons": 1200, "states": true, "thickness": 12, "hybrid": true}, "face": "(-2 1 1)", "cut": "1 of 2"}, "method": {"name": "a slab, for the crystal as relaxed in r²SCAN+U (U = 1 eV on V)", "program": "dft"}, "notes": ["The remaining notes are on the crystal's structure and ground state.", "In our tests on oxides, the gap in r²SCAN with a U missed measured ones by 0.5 eV on average, and was about as often too wide as too narrow.", "r²SCAN+U can choose the wrong magnetic order, or give one to a crystal that really has none.", "With a U, an order of the d orbitals can distort a crystal far more than it really does."], "caution": "The crystal's structure or ground state is in some doubt; see the notes after the results.", "structure": {"cell": {"a": 7.755, "b": 7.801, "c": 9.103, "alpha": 64.82, "beta": 64.91, "gamma": 89.68}, "sites": [["Sc", "1a", 0, 0, 0], ["Sc", "1a", 0.012, 0.459, 0.7278], ["Sc", "1a", 0.1301, 0.8653, 0.3584], ["Sc", "1a", 0.1645, 0.348, 0.0364], ["Sc", "1a", 0.2712, 0.8099, 0.7327], ["Sc", "1a", 0.533, 0.7657, 0.3672], ["Sc", "1a", 0.6125, 0.5851, 0.7414], ["Sc", "1a", 0.7601, 0.0949, 0.3996], ["Sc", "1a", 0.8057, 0.6139, 0.0305], ["Sc", "1a", 0.8579, 0.5005, 0.3989], ["V", "1a", 0.3161, 0.3087, 0.3806], ["V", "1a", 0.3821, 0.7637, 0.0466], ["V", "1a", 0.4378, 0.2318, 0.7135], ["V", "1a", 0.5849, 0.1793, 0.0474], ["V", "1a", 0.8561, 0.0374, 0.7101], ["O", "1a", 0.0087, 0.8951, 0.824], ["O", "1a", 0.0159, 0.0565, 0.199], ["O", "1a", 0.0625, 0.558, 0.8834], ["O", "1a", 0.0831, 0.3157, 0.5189], ["O", "1a", 0.1423, 0.6854, 0.2274], ["O", "1a", 0.1741, 0.2764, 0.8262], ["O", "1a", 0.2437, 0.7298, 0.534], ["O", "1a", 0.3081, 0.9541, 0.881], ["O", "1a", 0.3111, 0.2129, 0.2433], ["O", "1a", 0.3529, 0.6075, 0.9338], ["O", "1a", 0.4089, 0.1641, 0.5195], ["O", "1a", 0.4305, 0.917, 0.1567], ["O", "1a", 0.4602, 0.2879, 0.9019], ["O", "1a", 0.4668, 0.5371, 0.2425], ["O", "1a", 0.5641, 0.506, 0.5523], ["O", "1a", 0.5644, 0.8323, 0.564], ["O", "1a", 0.6559, 0.0771, 0.2235], ["O", "1a", 0.6558, 0.8138, 0.891], ["O", "1a", 0.7035, 0.1928, 0.6043], ["O", "1a", 0.7246, 0.4486, 0.9295], ["O", "1a", 0.8028, 0.7364, 0.1971], ["O", "1a", 0.8209, 0.1571, 0.8713], ["O", "1a", 0.8911, 0.3812, 0.2294], ["O", "1a", 0.8956, 0.6162, 0.5563], ["O", "1a", 0.9415, 0.9781, 0.5313]], "relaxed_in": "r²SCAN+U (U = 1 eV on V)", "starting_structure": "a measured one from the Crystallography Open Database"}, "ground_state": {"method": "r²SCAN+U", "program": "dft", "energy_above_hull_meV_per_atom": 0, "magnetic_order": "ferromagnetic", "kind_of_order_is_decided_in_this_method": false}, "notes_on_the_results": {"notes": ["The slab of (-2 1 1) gave no values. A run needed more time or memory than it was given.", "The remaining notes are on the crystal's structure and ground state.", "The crystal's relaxation began in space group I-4 with 40 atoms in the primitive cell, and didn't keep that symmetry.", "The magnetic order is undecided, since an order that lay near or below parallel spins in rougher runs has no final run on this structure."]}, "run_times": {"this_calculation": ["The learned potential PET-OMat, first guess at the structure, which DFT may not use (160 atoms): 45 s on 4 vCPUs (AMD EPYC).", "The learned potential PET-OMat, screening and relaxations of candidate slabs, 4 runs: from 14 s (at most 96 atoms) to 12 min (at most 200 atoms, 1 face) on 16 vCPUs (AMD EPYC), summing to 23 min.", "r²SCAN+U single point, 4 runs (320 atoms, 8 k-points, spin-polarised, cell with vacuum): 49 min to 2.1 h each on 32 vCPUs (Intel Xeon), summing to 5.3 h.", "r²SCAN+U single point, 2 runs (160 atoms, 24 k-points, spin-polarised): 7.3 to 8.0 min each on 16 vCPUs (AMD EPYC).", "r²SCAN+U single point, out of memory, 3 runs (320 atoms, 24 k-points, spin-polarised, cell with vacuum): 28 to 53 s each on 32 vCPUs (AMD EPYC), summing to 1.9 min.", "r²SCAN+U single point with band energies, 2 runs (40 atoms, bands at 1 k-point, spin-polarised): 25 s (3×3×3 k-mesh) and 70 s (48 k-points) on 16 vCPUs (AMD EPYC).", "HSE06 single point with band energies (40 atoms, 3×3×3 k-mesh, bands at 6 k-points, spin-polarised): 3.0 min on 32 vCPUs (AMD EPYC).", "Together these used 184 vCPU-hours."]}}